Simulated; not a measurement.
{"formula": "MgW4O12", "space_group": "P1", "property": "band gap", "method": {"name": "HSE06, without phonons or spin–orbit coupling", "program": "dft", "known_error": "In our one test on a magnet of a 4d or 5d metal HSE06's gap was about 2 eV wider than the measured one, and in 44 magnetic insulators of 3d metals it missed by 0.7 eV on average."}, "notes": ["Those differ slightly, which adds to the error of any difference between the runs, and can by itself fail a check.", "Whether the gap is direct is judged in the zone of the magnetic cell, which is twice as large as the crystal's primitive cell and folds its bands.", "Spin–orbit coupling, which is left out, may change this gap.", "An atomic sphere holds only a third to three quarters of a 4d or 5d ion's spin.", "The remaining notes are on the crystal's structure and ground state.", "The gap in r²SCAN+U may be too narrow, but a U on Mo or W can also open a gap in a crystal that is really a metal.", "The magnetic orders were compared without spin–orbit coupling, which is strong on W, and can change which is lowest.", "r²SCAN+U can choose the wrong magnetic order, or give one to a crystal that really has none.", "A U can give moments to a compound with one d electron that really has none, as it does the metal SrVO₃, and VO₂, whose ions really pair."], "caution": "Some of these results are doubtful; see the notes after them.", "structure": {"cell": {"a": 5.142, "b": 5.41, "c": 7.443, "alpha": 89.39, "beta": 89.9, "gamma": 90.19}, "sites": [["Mg", "1a", 0.004, -0.0034, 0.0026], ["W", "1a", 0.4913, 0.0405, 0.2688], ["W", "1a", 0.493, 0.0793, 0.757], ["W", "1a", 0.9778, 0.5308, 0.2635], ["W", "1a", 0.9873, 0.564, 0.7566], ["O", "1a", 0.0806, 0.5418, 0.5009], ["O", "1a", 0.1682, 0.2583, 0.1956], ["O", "1a", 0.1739, 0.2553, 0.8222], ["O", "1a", 0.2584, 0.7931, 0.2077], ["O", "1a", 0.2538, 0.7898, 0.8106], ["O", "1a", 0.3926, 0.0664, 0.5051], ["O", "1a", 0.6092, 0.0827, 0.0199], ["O", "1a", 0.6774, 0.3627, 0.3038], ["O", "1a", 0.6825, 0.3824, 0.7226], ["O", "1a", 0.7705, 0.8525, 0.3133], ["O", "1a", 0.7673, 0.8719, 0.7204], ["O", "1a", 0.8966, 0.6132, 0.0198]], "relaxed_in": "r²SCAN+U (U = 3 eV on W)", "starting_structure": "a calculated one from the Materials Project"}, "values": {"band_gap_eV": 0.54, "gap_type": "indirect", "least_direct_gap_eV": 0.63, "band_gap_with_spin_orbit_eV": null, "sizes_of_the_largest_moments_within_atomic_spheres_μB": {"W": 0.34}}, "ground_state": {"method": "r²SCAN+U", "program": "dft", "energy_above_hull_meV_per_atom": 79, "band_gap_eV": 0.72, "band_gap_with_spin_orbit_eV": 0.56, "magnetic_order": "antiferromagnetic"}, "notes_on_the_results": {"notes": ["HSE06 can hold up moments and open a false gap in a compound of a 4d or 5d metal that is really a metal, as many ruthenates and molybdates are.", "HSE06 with spin–orbit coupling isn't set up here for magnets. The change that the coupling makes in r²SCAN+U would leave a gap of 0.38 eV, but what it does to this partly filled shell there needn't hold in HSE06.", "The remaining notes are on the crystal's structure and ground state.", "In rougher runs, whose k-points may differ, another magnetic order has nearly the lowest one's energy, and a gap in r²SCAN+U that is about 0.3 eV narrower.", "The ground state's band edges weren't searched for again with spin–orbit coupling, so its gap with that may be too wide."]}, "run_times": {"this_property": ["HSE06 single point with band energies (34 atoms, 16 k-points, bands at 4 k-points, spin-polarised): 1.8 min on 16 vCPUs (AMD EPYC 9R45).", "PBEsol+U single point (34 atoms, 8 k-points, spin-polarised): 7 s on 16 vCPUs (AMD EPYC).", "PBEsol+U single point (34 atoms, 8 k-points, spin-polarised): 11 s on 4 vCPUs (Intel Xeon 6975P-C).", "PBEsol+U search for the lowest filling of the orbitals (34 atoms, 8 k-points, spin-polarised, light settings): 58 s on 16 vCPUs (AMD EPYC).", "HSE06 single point with band energies (34 atoms, 16 k-points, bands at 4 k-points, spin-polarised): 8.3 min on 16 vCPUs (AMD EPYC).", "Together these used 3.0 vCPU-hours."]}}